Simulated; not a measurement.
{"material": "PtSi on InAlAs₂(001)", "family": "semiconductors under one contact", "design": {"semiconductor": "InAlAs2", "face": "(001)", "contact": "PtSi"}, "name": "PtSi on InAlAs₂(001)", "semiconductor": "InAlAs2", "semiconductor_face": "(001)", "contact": "PtSi", "contact_structure": "MnP type", "contact_space_group": "Pnma", "spin": "none, so any magnetic order is left out", "terminating_element": null, "segregated_element": null, "method": "Periodic cells of alternating semiconductor and contact, each with two interfaces and its own orientation of the contact, which takes the strain. The learned potential PET-MAD chose each cell's endings and arrangement. Our DFT code then relaxed all but the semiconductor's middle in r²SCAN (PAW, 480 eV). A barrier joins r²SCAN's Fermi level to the bulk's HSE06 band edges through the electrostatic potential in that middle, with spin–orbit coupling in the valence edge. It and the interface energy are means of the cell's two interfaces. The interface energy is against the bulk semiconductor and the strained contact, whose strain energy is the learned potential's, at the chemical potentials given, which are in the middle of any range that is left free, and against the pure element for any added atoms. That with no reservoir has each cell at the potentials that favour it least, of those that the two crystals allow with the difference between the two mixed elements held as given. A relaxation has settled once its forces are under 0.12 eV/Å and the next step promises under 0.03 eV, or once they are under 0.35 eV/Å and two steps have gained under 0.03 eV.", "check_against_measurements": {"summary": "The calculated electron barriers were compared with 84 published values, for cleanly laid metals and a few silicides on 16 semiconductors, and their difference between two semiconductors under one contact was 0.42 eV off (root mean square), or 0.38 eV without two partly finished cases. Diamond, SiC, GaN and ZnO were then set aside, as their barriers had been 0.6 to 1.2 eV off in separate checks of changing the contact, and on the other eleven it was 0.30 eV off, against 0.58 eV for predicting none, with barriers that were 0.16 eV too low on average, and nearly 0.4 eV on ZnS, ZnTe and CdTe. The difference between two contacts on one III–V crystal was worse than predicting none, and so was that between two nitrides or other such compounds on Si or Ge. On Ge, counting a later comparison, six of the seven contacts that were calculated under 0.35 eV measure 0.49 to 0.60. The ordered alloys, InAs, GaSb, AlSb, AlP, BP, BAs, BeTe, CdSe, the polar faces of CdS, compound contacts on any of these but Si and Ge, hole barriers, interface energies and the effect of changing the face are unchecked.", "properties": {"electron barrier": {"bar": "missed, with an error in a change of 0.42 eV, against a bar of 0.40 and 1.50 for predicting no change, once two partly finished cases are counted", "least_change_taken_as_resolved": "0.45 eV"}}, "failed": {"a barrier's change between two contacts on one III–V crystal": "an error in a change of 0.22 eV, against a bar of 0.40 and 0.17 for predicting no change", "a barrier's change between two nitrides or other such compounds on Si or Ge": "an error in a change of 0.36 eV, against a bar of 0.40 and 0.26 for predicting no change"}}, "notes": ["arsenic's chemical potential is against its layers as r²SCAN relaxed them, which lie much further apart than in grey arsenic", "every interface is clean and at 0 K; the search lets the outer 3 to 4 Å of each crystal mix, which for a reactive metal can take up most or all of the contact, as that may be only 11 Å thick", "the search is short and can miss the lowest arrangement, and the barriers have no image lowering or band bending", "the k-mesh is shifted to leave out the zone's centre, so states at a band's very edge aren't sampled; a negative barrier means that the Fermi level lies in the band, and its size is rough", "VASP supplied the band edges' small steps from the k-mesh to the true extrema, and the spin–orbit shift", "the two mixed elements' chemical potentials differ as the energies of formation of InAs and AlAs do, or as nearly as the contact allows", "InAlAs₂ is an ordered crystal, which stands for the alloy with equal parts"], "caution": "Some of these results are doubtful; see the notes after them.", "electron_barrier_eV": 0.67, "hole_barrier_eV": 0.69, "hse06_band_gap_eV": 1.36, "interface_energy_J_per_m2": 0.7, "interface_energy_with_no_reservoir_J_per_m2": 1.47, "values_are": "means over the cells", "cells_without_a_result": 0, "barrier_standard_error_eV": 0.07, "barrier_standard_error_is": "from the 0.14 eV by which such a contact's cells usually scatter", "chemical_potentials_against_the_elements_eV": {"In": -0.37, "Al": -0.85, "As": -0.37, "Pt": -0.69, "Si": -0.69}, "cells": [{"contact_face": "(100)", "contact_strains_percent": [-1.2, -2.4], "area_angstrom2": 103.6, "formula": "Al31As55In31Pt50Si40", "electron_barrier_eV": 0.71, "hole_barrier_eV": 0.66, "interface_energy_J_per_m2": 0.69, "rough_electron_barriers_at_the_semiconductors_upper_and_lower_faces_from_the_field_in_its_middle_eV": [0.76, 0.65], "k_mesh": [4, 2, 1], "largest_force_eV_per_angstrom": 0.102, "relaxation_settled": true, "thickest_mixed_layer_angstrom": 0.0, "contact_atoms": 90, "contact_atoms_over_3.6_angstrom_from_the_semiconductors": 57, "structure_from_the_learned_potential": {"lattice_angstrom": [[4.156, 4.156, 0.0], [-12.467, 12.467, 0.0], [-5.355, 2.39, 41.936]], "species": ["Pt", "Pt", "Pt", "Pt", "Pt", "Pt", "Pt", "Pt", "Pt", "Pt", "Si", "Si", "Si", "Si", "Si", "Si", "Si", "Si", "Si", "Si", "Pt", "Pt", "Pt", "Pt", "Pt", "Pt", "Pt", "Pt", "Pt", "Pt", "Al", "Al", "Al", "Al", "Al", "Al", "Al", "As", "As", "As", "As", "As", "As", "In", "In", "In", "In", "In", "In", "As", "As", "As", "As", "As", "As", "Al", "Al", "Al", "Al", "Al", "Al", "As", "As", "As", "As", "As", "As", "In", "In", "In", "In", "In", "In", "As", "As", "As", "As", "As", "As", "Al", "Al", "Al", "Al", "Al", "Al", "As", "As", "As", "As", "As", "As", "In", "In", "In", "In", "In", "In", "As", "As", "As", "As", "As", "As", "Al", "Al", "Al", "Al", "Al", "Al", "As", "As", "As", "As", "As", "As", "In", "In", "In", "In", "In", "In", "As", "As", "As", "As", "As", "As", "Al", "Al", "Al", "Al", "Al", "Al", "As", "As", "As", "As", "As", "As", "In", "In", "In", "In", "In", "In", "In", "As", "Pt", "Pt", "Pt", "Pt", "Pt", "Pt", "Pt", "Pt", "Pt", "Pt", "Si", "Si", "Si", "Si", "Si", "Si", "Si", "Si", "Si", "Si", "Pt", "Pt", "Pt", "Pt", "Pt", "Pt", "Pt", "Pt", "Pt", "Pt", "Si", "Si", "Si", "Si", "Si", "Si", "Si", "Si", "Si", "Si", "Pt", "Pt", "Pt", "Pt", "Pt", "Pt", "Pt", "Pt", "Pt", "Pt", "Si", "Si", "Si", "Si", "Si", "Si", "Si", "Si", "Si", "Si"], "cartesian_positions_angstrom": [[-7.185, 9.274, -17.919], [0.304, 1.784, -17.874], [-4.714, 6.761, -17.724], [0.674, 4.616, -17.857], [-9.666, 11.741, -17.798], [-2.181, 4.263, -17.868], [-1.867, 7.123, -17.753], [-4.299, 9.598, -17.728], [-9.258, 14.552, -17.699], [-6.854, 12.106, -17.694], [2.894, 4.314, -16.771], [-4.638, 11.826, -16.742], [0.39, 6.808, -16.773], [-2.15, 9.324, -16.556], [-7.014, 14.264, -16.609], [-5.29, 8.515, -15.77], [-0.325, 3.577, -15.855], [-10.257, 13.467, -15.734], [-2.83, 6.069, -15.705], [-7.77, 11.089, -15.642], [-7.509, 8.843, -15.173], [-0.01, 1.373, -15.056], [-1.154, 7.61, -15.033], [1.267, 5.181, -15.032], [-3.887, 10.222, -14.918], [-8.68, 15.097, -14.9], [-4.974, 6.325, -14.856], [-2.513, 3.822, -15.01], [-9.97, 11.308, -14.878], [-6.083, 12.529, -14.765], [-0.858, 5.411, -13.856], [1.515, 3.01, -13.859], [-8.364, 12.963, -13.619], [-4.168, 8.259, -13.319], [-4.093, 11.89, -13.069], [-4.384, 4.656, -13.061], [-12.32, 12.457, -13.004], [-2.166, 4.362, -11.963], [-6.302, 12.426, -12.008], [-10.161, 12.483, -11.853], [-6.206, 8.28, -11.8], [-2.231, 8.349, -11.72], [2.195, 4.045, -11.705], [-10.293, 10.338, -10.33], [-2.091, 2.168, -10.364], [-6.311, 10.384, -10.266], [-2.12, 6.29, -10.13], [-6.283, 6.276, -10.108], [-10.296, 14.468, -10.084], [-0.033, 2.078, -8.669], [0.04, 6.263, -8.649], [-4.245, 10.419, -8.595], [-8.173, 14.525, -8.599], [-8.321, 10.387, -8.596], [-4.186, 6.235, -8.536], [-4.173, 12.476, -7.239], [-8.295, 12.467, -7.244], [0.012, 8.304, -7.228], [-4.178, 8.34, -7.234], [0.005, 0.004, -7.278], [0.023, 4.159, -7.298], [-6.235, 12.464, -5.886], [-10.388, 12.48, -5.917], [-2.082, 8.31, -5.906], [-6.251, 8.311, -5.895], [2.084, 4.148, -5.924], [-2.047, 4.157, -5.917], [-6.233, 10.389, -4.298], [-6.233, 14.545, -4.298], [-2.078, 6.233, -4.298], [-6.233, 6.233, -4.298], [2.078, 2.078, -4.298], [2.078, 6.233, -4.298], [-4.156, 10.389, -2.695], [-8.311, 10.389, -2.695], [0.0, 6.233, -2.695], [-4.156, 6.233, -2.695], [-8.311, 14.545, -2.695], [0.0, 2.078, -2.695], [-4.156, 12.467, -1.348], [-8.311, 12.467, -1.348], [0.0, 8.311, -1.348], [-4.156, 8.311, -1.348], [0.0, 0.0, -1.348], [0.0, 4.156, -1.348], [-6.233, 12.467, 0.0], [-10.389, 12.467, 0.0], [-2.078, 8.311, 0.0], [-6.233, 8.311, 0.0], [2.078, 4.156, 0.0], [-2.078, 4.156, 0.0], [-6.233, 10.389, 1.603], [-6.233, 14.545, 1.603], [-2.078, 6.233, 1.603], [-6.233, 6.233, 1.603], [2.078, 2.078, 1.603], [2.078, 6.233, 1.603], [-4.156, 10.389, 3.206], [-8.311, 10.389, 3.206], [0.0, 6.233, 3.206], [-4.156, 6.233, 3.206], [-8.311, 14.545, 3.206], [0.0, 2.078, 3.206], [-4.156, 12.467, 4.554], [-8.311, 12.467, 4.554], [0.0, 8.311, 4.554], [-4.156, 8.311, 4.554], [0.0, 0.0, 4.554], [0.0, 4.156, 4.554], [-6.237, 12.458, 5.882], [-10.399, 12.468, 5.915], [-2.073, 8.312, 5.902], [-6.234, 8.311, 5.885], [2.081, 4.163, 5.923], [-2.074, 4.12, 5.913], [-2.051, 6.217, 7.48], [-6.236, 10.386, 7.486], [-2.093, 10.402, 7.495], [-6.26, 14.52, 7.492], [2.06, 2.084, 7.524], [-2.066, 2.066, 7.568], [-4.136, 6.264, 9.051], [-8.321, 10.34, 9.072], [-8.32, 14.466, 9.119], [-4.174, 10.431, 9.097], [-0.017, 6.215, 9.165], [0.018, 2.098, 9.204], [-4.159, 8.345, 10.397], [-8.268, 16.554, 10.435], [-4.183, 4.208, 10.407], [-8.306, 12.351, 10.463], [-8.321, 8.33, 10.504], [-0.008, 4.179, 10.608], [-2.081, 8.456, 11.76], [-6.182, 8.187, 11.775], [2.182, 4.1, 11.818], [-10.383, 12.263, 11.86], [-6.275, 12.441, 11.837], [-2.214, 4.283, 11.882], [-5.814, 10.269, 13.316], [-10.307, 14.377, 13.366], [-2.427, 6.485, 13.445], [-5.96, 6.2, 13.635], [-6.786, 14.456, 13.617], [0.908, 7.32, 14.04], [3.169, 5.003, 14.126], [-8.364, 8.524, 14.483], [-3.906, 10.34, 15.417], [-4.198, 7.339, 15.469], [-8.727, 15.132, 15.49], [-9.169, 12.367, 15.722], [0.747, 2.385, 15.609], [-1.316, 7.728, 15.673], [-1.763, 4.92, 15.724], [-6.362, 12.883, 15.791], [-6.751, 9.953, 15.8], [1.048, 5.335, 15.804], [-11.392, 12.631, 16.335], [-6.372, 7.683, 16.322], [-3.96, 5.22, 16.437], [-1.42, 2.753, 16.521], [-8.931, 10.262, 16.637], [-3.053, 8.676, 17.136], [1.985, 3.641, 17.238], [-8.052, 13.609, 17.429], [-5.517, 11.188, 17.406], [-0.562, 6.182, 17.444], [-3.297, 10.844, 18.284], [-8.337, 15.872, 18.33], [-4.63, 7.092, 18.361], [-0.881, 8.42, 18.427], [0.342, 2.105, 18.433], [-5.842, 13.348, 18.572], [1.66, 5.875, 18.503], [-9.646, 12.04, 18.58], [-2.156, 4.594, 18.551], [-7.152, 9.58, 18.566], [-7.454, 11.749, 19.507], [-9.944, 14.259, 19.38], [0.045, 4.26, 19.423], [-2.477, 6.794, 19.383], [-4.916, 9.255, 19.345], [-10.784, 10.892, 20.353], [-0.787, 0.925, 20.253], [-3.293, 3.404, 20.306], [-5.778, 5.927, 20.214], [-8.277, 8.392, 20.324], [-6.312, 12.85, 21.366], [-8.838, 15.349, 21.212], [1.166, 5.354, 21.282], [-1.34, 7.868, 21.241], [-3.811, 10.339, 21.191], [-9.156, 12.489, 21.4], [0.798, 2.525, 21.318], [-1.677, 5.004, 21.381], [-4.182, 7.511, 21.25], [-6.67, 10.01, 21.371], [-8.876, 10.288, 22.383], [-11.377, 12.81, 22.292], [-1.391, 2.798, 22.336], [-3.882, 5.316, 22.281], [-6.383, 7.79, 22.282], [-8.061, 13.615, 23.223], [1.874, 3.627, 23.2], [-0.571, 6.112, 23.217], [-3.078, 8.623, 23.126], [-5.592, 11.124, 23.237]]}, "structure_relaxed_in_r2scan": {"lattice_angstrom": [[4.156, 4.156, 0.0], [-12.467, 12.467, 0.0], [-5.39, 2.368, 41.856]], "species": ["Pt", "Pt", "Pt", "Pt", "Pt", "Pt", "Pt", "Pt", "Pt", "Pt", "Si", "Si", "Si", "Si", "Si", "Si", "Si", "Si", "Si", "Si", "Pt", "Pt", "Pt", "Pt", "Pt", "Pt", "Pt", "Pt", "Pt", "Pt", "Al", "Al", "Al", "Al", "Al", "Al", "Al", "As", "As", "As", "As", "As", "As", "In", "In", "In", "In", "In", "In", "As", "As", "As", "As", "As", "As", "Al", "Al", "Al", "Al", "Al", "Al", "As", "As", "As", "As", "As", "As", "In", "In", "In", "In", "In", "In", "As", "As", "As", "As", "As", "As", "Al", "Al", "Al", "Al", "Al", "Al", "As", "As", "As", "As", "As", "As", "In", "In", "In", "In", "In", "In", "As", "As", "As", "As", "As", "As", "Al", "Al", "Al", "Al", "Al", "Al", "As", "As", "As", "As", "As", "As", "In", "In", "In", "In", "In", "In", "As", "As", "As", "As", "As", "As", "Al", "Al", "Al", "Al", "Al", "Al", "As", "As", "As", "As", "As", "As", "In", "In", "In", "In", "In", "In", "In", "As", "Pt", "Pt", "Pt", "Pt", "Pt", "Pt", "Pt", "Pt", "Pt", "Pt", "Si", "Si", "Si", "Si", "Si", "Si", "Si", "Si", "Si", "Si", "Pt", "Pt", "Pt", "Pt", "Pt", "Pt", "Pt", "Pt", "Pt", "Pt", "Si", "Si", "Si", "Si", "Si", "Si", "Si", "Si", "Si", "Si", "Pt", "Pt", "Pt", "Pt", "Pt", "Pt", "Pt", "Pt", "Pt", "Pt", "Si", "Si", "Si", "Si", "Si", "Si", "Si", "Si", "Si", "Si"], "cartesian_positions_angstrom": [[-7.19, 9.342, -17.846], [0.318, 1.811, -17.839], [-4.722, 6.803, -17.689], [0.697, 4.652, -17.815], [-9.642, 11.783, -17.736], [-2.17, 4.299, -17.78], [-1.839, 7.162, -17.693], [-4.28, 9.669, -17.689], [-9.203, 14.605, -17.665], [-6.834, 12.182, -17.682], [2.921, 4.349, -16.725], [-4.623, 11.866, -16.693], [0.427, 6.804, -16.698], [-2.151, 9.343, -16.472], [-6.994, 14.299, -16.55], [-5.288, 8.503, -15.751], [-0.241, 3.59, -15.793], [-10.219, 13.501, -15.698], [-2.762, 6.079, -15.623], [-7.736, 11.106, -15.652], [-7.498, 8.869, -15.11], [0.038, 1.38, -15.034], [-1.094, 7.622, -15.009], [1.328, 5.169, -14.99], [-3.916, 10.23, -14.91], [-8.663, 15.118, -14.867], [-4.914, 6.325, -14.859], [-2.435, 3.808, -15.004], [-9.923, 11.332, -14.872], [-6.095, 12.596, -14.781], [-0.808, 5.435, -13.832], [1.523, 2.993, -13.795], [-8.343, 13.002, -13.585], [-4.184, 8.27, -13.314], [-4.118, 11.852, -13.038], [-4.431, 4.705, -13.022], [-12.326, 12.498, -12.968], [-2.171, 4.301, -12.038], [-6.294, 12.417, -11.976], [-10.138, 12.418, -11.875], [-6.231, 8.302, -11.804], [-2.265, 8.349, -11.695], [2.223, 4.036, -11.659], [-10.292, 10.317, -10.308], [-2.112, 2.158, -10.368], [-6.354, 10.374, -10.246], [-2.123, 6.259, -10.173], [-6.31, 6.287, -10.126], [-10.287, 14.436, -10.095], [-0.038, 2.062, -8.685], [0.021, 6.24, -8.654], [-4.264, 10.414, -8.597], [-8.179, 14.509, -8.592], [-8.341, 10.375, -8.561], [-4.194, 6.219, -8.569], [-4.18, 12.454, -7.228], [-8.302, 12.462, -7.231], [-0.009, 8.296, -7.247], [-4.181, 8.323, -7.254], [-0.006, -0.003, -7.284], [0.018, 4.14, -7.303], [-6.242, 12.462, -5.876], [-10.4, 12.48, -5.913], [-2.092, 8.309, -5.908], [-6.249, 8.306, -5.896], [2.077, 4.147, -5.922], [-2.061, 4.153, -5.926], [-6.233, 10.389, -4.298], [-6.233, 14.545, -4.298], [-2.078, 6.233, -4.298], [-6.233, 6.233, -4.298], [2.078, 2.078, -4.298], [2.078, 6.233, -4.298], [-4.156, 10.389, -2.695], [-8.311, 10.389, -2.695], [0.0, 6.233, -2.695], [-4.156, 6.233, -2.695], [-8.311, 14.545, -2.695], [0.0, 2.078, -2.695], [-4.156, 12.467, -1.348], [-8.311, 12.467, -1.348], [0.0, 8.311, -1.348], [-4.156, 8.311, -1.348], [0.0, 0.0, -1.348], [0.0, 4.156, -1.348], [-6.233, 12.467, 0.0], [-10.389, 12.467, 0.0], [-2.078, 8.311, 0.0], [-6.233, 8.311, 0.0], [2.078, 4.156, 0.0], [-2.078, 4.156, 0.0], [-6.233, 10.389, 1.603], [-6.233, 14.545, 1.603], [-2.078, 6.233, 1.603], [-6.233, 6.233, 1.603], [2.078, 2.078, 1.603], [2.078, 6.233, 1.603], [-4.156, 10.389, 3.206], [-8.311, 10.389, 3.206], [0.0, 6.233, 3.206], [-4.156, 6.233, 3.206], [-8.311, 14.545, 3.206], [0.0, 2.078, 3.206], [-4.156, 12.467, 4.554], [-8.311, 12.467, 4.554], [0.0, 8.311, 4.554], [-4.156, 8.311, 4.554], [0.0, 0.0, 4.554], [0.0, 4.156, 4.554], [-6.237, 12.463, 5.874], [-10.402, 12.487, 5.915], [-2.072, 8.323, 5.904], [-6.232, 8.318, 5.885], [2.078, 4.178, 5.927], [-2.073, 4.132, 5.921], [-2.046, 6.233, 7.491], [-6.235, 10.396, 7.48], [-2.074, 10.414, 7.503], [-6.27, 14.528, 7.474], [2.052, 2.103, 7.537], [-2.069, 2.078, 7.587], [-4.125, 6.286, 9.069], [-8.334, 10.368, 9.04], [-8.318, 14.484, 9.108], [-4.17, 10.46, 9.081], [-0.023, 6.253, 9.185], [0.011, 2.124, 9.222], [-4.15, 8.386, 10.397], [-8.25, 16.564, 10.442], [-4.178, 4.242, 10.45], [-8.324, 12.369, 10.443], [-8.342, 8.369, 10.472], [-0.026, 4.216, 10.627], [-2.087, 8.516, 11.784], [-6.198, 8.277, 11.725], [2.178, 4.129, 11.794], [-10.366, 12.26, 11.873], [-6.296, 12.471, 11.816], [-2.224, 4.315, 11.965], [-5.875, 10.322, 13.329], [-10.407, 14.432, 13.33], [-2.515, 6.553, 13.465], [-5.961, 6.334, 13.576], [-6.865, 14.438, 13.621], [0.872, 7.282, 14.08], [3.22, 5.057, 14.057], [-8.34, 8.544, 14.413], [-3.891, 10.351, 15.396], [-4.24, 7.328, 15.513], [-8.754, 15.164, 15.445], [-9.133, 12.382, 15.766], [0.758, 2.342, 15.66], [-1.36, 7.716, 15.701], [-1.736, 4.882, 15.759], [-6.292, 12.849, 15.798], [-6.733, 9.928, 15.822], [1.113, 5.264, 15.77], [-11.372, 12.584, 16.307], [-6.415, 7.667, 16.345], [-3.949, 5.189, 16.385], [-1.418, 2.696, 16.487], [-8.911, 10.25, 16.643], [-3.09, 8.687, 17.143], [1.972, 3.613, 17.28], [-8.002, 13.609, 17.399], [-5.527, 11.162, 17.428], [-0.528, 6.158, 17.401], [-3.322, 10.822, 18.307], [-8.337, 15.828, 18.292], [-4.625, 7.082, 18.348], [-0.897, 8.399, 18.387], [0.338, 2.096, 18.45], [-5.859, 13.332, 18.589], [1.648, 5.854, 18.481], [-9.642, 12.019, 18.563], [-2.157, 4.581, 18.534], [-7.16, 9.582, 18.581], [-7.466, 11.736, 19.522], [-9.946, 14.227, 19.388], [0.027, 4.248, 19.426], [-2.474, 6.769, 19.374], [-4.933, 9.222, 19.376], [-10.773, 10.863, 20.33], [-0.782, 0.882, 20.216], [-3.281, 3.368, 20.261], [-5.76, 5.898, 20.185], [-8.255, 8.339, 20.305], [-6.266, 12.811, 21.362], [-8.816, 15.315, 21.203], [1.194, 5.308, 21.274], [-1.308, 7.836, 21.202], [-3.775, 10.288, 21.203], [-9.117, 12.44, 21.387], [0.816, 2.474, 21.299], [-1.663, 4.963, 21.354], [-4.157, 7.475, 21.217], [-6.651, 9.965, 21.363], [-8.853, 10.269, 22.394], [-11.346, 12.778, 22.279], [-1.386, 2.782, 22.301], [-3.861, 5.306, 22.276], [-6.361, 7.764, 22.287], [-8.078, 13.657, 23.189], [1.865, 3.656, 23.149], [-0.557, 6.142, 23.143], [-3.089, 8.636, 23.094], [-5.602, 11.133, 23.221]]}}, {"contact_face": "(100)", "contact_strains_percent": [2.1, -5.5], "area_angstrom2": 103.6, "formula": "Al31As55In31Pt50Si40", "electron_barrier_eV": 0.7, "hole_barrier_eV": 0.66, "interface_energy_J_per_m2": 0.65, "rough_electron_barriers_at_the_semiconductors_upper_and_lower_faces_from_the_field_in_its_middle_eV": [0.82, 0.58], "k_mesh": [4, 2, 1], "largest_force_eV_per_angstrom": 0.097, "relaxation_settled": true, "thickest_mixed_layer_angstrom": 0.0, "contact_atoms": 90, "contact_atoms_over_3.6_angstrom_from_the_semiconductors": 59, "structure_from_the_learned_potential": {"lattice_angstrom": [[4.156, 8.311, 0.0], [-8.311, 8.311, 0.0], [2.771, -5.253, 42.015]], "species": ["Pt", "Pt", "Pt", "Pt", "Pt", "Pt", "Pt", "Pt", "Pt", "Pt", "Si", "Si", "Si", "Si", "Si", "Si", "Si", "Si", "Si", "Si", "Pt", "Pt", "Pt", "Pt", "Pt", "Pt", "Pt", "Pt", "Pt", "Pt", "Al", "Al", "In", "Al", "Al", "Al", "Al", "Al", "As", "As", "As", "As", "As", "As", "In", "In", "In", "In", "In", "In", "As", "As", "As", "As", "As", "As", "Al", "Al", "Al", "Al", "Al", "Al", "As", "As", "As", "As", "As", "As", "In", "In", "In", "In", "In", "In", "As", "As", "As", "As", "As", "As", "Al", "Al", "Al", "Al", "Al", "Al", "As", "As", "As", "As", "As", "As", "In", "In", "In", "In", "In", "In", "As", "As", "As", "As", "As", "As", "Al", "Al", "Al", "Al", "Al", "Al", "As", "As", "As", "As", "As", "As", "In", "In", "In", "In", "In", "In", "As", "As", "As", "As", "As", "As", "Al", "Al", "Al", "Al", "Al", "Al", "As", "As", "As", "As", "As", "As", "In", "In", "In", "In", "In", "In", "As", "Pt", "Pt", "Pt", "Pt", "Pt", "Pt", "Pt", "Pt", "Pt", "Pt", "Si", "Si", "Si", "Si", "Si", "Si", "Si", "Si", "Si", "Si", "Pt", "Pt", "Pt", "Pt", "Pt", "Pt", "Pt", "Pt", "Pt", "Pt", "Si", "Si", "Si", "Si", "Si", "Si", "Si", "Si", "Si", "Si", "Pt", "Pt", "Pt", "Pt", "Pt", "Pt", "Pt", "Pt", "Pt", "Pt", "Si", "Si", "Si", "Si", "Si", "Si", "Si", "Si", "Si", "Si"], "cartesian_positions_angstrom": [[-6.267, 8.302, -18.062], [-0.664, 1.023, -18.027], [-2.289, 7.642, -18.045], [1.184, 3.323, -17.974], [-1.282, 13.264, -17.957], [-3.16, 11.011, -17.933], [-1.46, 4.345, -17.958], [-3.984, 14.323, -17.9], [-0.48, 9.968, -17.81], [0.367, 6.61, -17.803], [-5.35, 10.358, -16.912], [-4.445, 7.001, -16.96], [-3.594, 3.718, -16.861], [2.179, 5.335, -16.822], [1.258, 8.66, -16.822], [-7.742, 7.874, -16.101], [-0.262, 2.971, -15.971], [-2.655, 12.716, -15.887], [-1.061, 6.294, -15.756], [-1.775, 9.624, -15.699], [-5.543, 8.454, -15.34], [2.943, 9.188, -15.25], [-4.673, 5.215, -15.216], [-2.884, 7.606, -15.235], [-6.377, 11.885, -15.148], [-3.771, 10.726, -15.113], [-4.44, 14.138, -15.026], [1.123, 6.787, -14.966], [0.29, 10.396, -14.968], [-1.98, 4.247, -14.997], [-6.39, 6.493, -13.942], [0.245, 4.779, -13.67], [-7.388, 9.8, -13.689], [0.092, 8.492, -13.395], [2.955, 7.499, -13.408], [-4.041, 8.892, -13.306], [-4.279, 12.335, -13.247], [-0.005, 12.153, -13.231], [-1.93, 4.22, -12.11], [-2.012, 8.364, -12.006], [-6.07, 8.256, -11.882], [-2.114, 12.487, -11.868], [1.997, 4.169, -11.799], [1.803, 8.284, -11.5], [-2.084, 6.262, -10.4], [-1.965, 2.24, -10.284], [-2.023, 10.374, -10.256], [-6.232, 10.4, -10.16], [-2.074, 14.473, -10.138], [1.998, 6.131, -10.036], [0.067, 10.439, -8.669], [-4.089, 6.246, -8.655], [-4.101, 10.379, -8.63], [0.011, 2.089, -8.572], [-4.159, 14.544, -8.563], [-0.136, 6.219, -8.575], [0.014, 12.479, -7.279], [-4.132, 8.31, -7.268], [-4.136, 12.449, -7.238], [-0.004, 0.006, -7.225], [-0.024, 4.168, -7.218], [0.0, 8.346, -7.294], [-2.056, 12.468, -5.913], [-6.215, 8.311, -5.918], [-6.229, 12.468, -5.912], [2.062, 8.309, -5.914], [-2.096, 4.148, -5.892], [-2.063, 8.322, -5.916], [-2.078, 10.389, -4.298], [-6.233, 6.233, -4.298], [-6.233, 10.389, -4.298], [2.078, 6.233, -4.298], [2.078, 10.389, -4.298], [-2.078, 6.233, -4.298], [0.0, 10.389, -2.695], [-4.156, 6.233, -2.695], [-4.156, 10.389, -2.695], [-4.156, 14.545, -2.695], [0.0, 2.078, -2.695], [0.0, 6.233, -2.695], [0.0, 12.467, -1.348], [-4.156, 8.311, -1.348], [-4.156, 12.467, -1.348], [0.0, 0.0, -1.348], [0.0, 4.156, -1.348], [0.0, 8.311, -1.348], [-2.078, 12.467, 0.0], [-6.233, 8.311, 0.0], [-6.233, 12.467, 0.0], [2.078, 8.311, 0.0], [-2.078, 4.156, 0.0], [-2.078, 8.311, 0.0], [-2.078, 10.389, 1.603], [-6.233, 6.233, 1.603], [-6.233, 10.389, 1.603], [2.078, 6.233, 1.603], [2.078, 10.389, 1.603], [-2.078, 6.233, 1.603], [0.0, 10.389, 3.206], [-4.156, 6.233, 3.206], [-4.156, 10.389, 3.206], [-4.156, 14.545, 3.206], [0.0, 2.078, 3.206], [0.0, 6.233, 3.206], [0.0, 12.467, 4.554], [-4.156, 8.311, 4.554], [-4.156, 12.467, 4.554], [0.0, 0.0, 4.554], [0.0, 4.156, 4.554], [0.0, 8.311, 4.554], [-2.081, 12.443, 5.892], [-6.233, 8.306, 5.905], [-6.233, 12.486, 5.889], [2.084, 8.324, 5.909], [-2.077, 4.149, 5.913], [-2.085, 8.286, 5.908], [-6.215, 10.411, 7.478], [-2.103, 14.517, 7.488], [-2.102, 10.366, 7.504], [2.083, 6.246, 7.51], [-2.105, 6.216, 7.538], [-2.049, 2.083, 7.538], [-0.015, 10.341, 9.097], [-4.212, 6.183, 9.121], [0.007, 6.245, 9.119], [0.065, 2.119, 9.122], [-4.156, 14.512, 9.125], [-4.172, 10.42, 9.123], [-8.241, 8.315, 10.406], [-4.238, 8.307, 10.406], [-0.053, 12.386, 10.454], [-0.025, 8.298, 10.496], [0.089, 4.205, 10.496], [-4.17, 12.465, 10.554], [-2.078, 4.069, 11.691], [2.158, 8.357, 11.731], [-2.188, 8.287, 11.732], [-6.242, 8.232, 11.869], [-2.077, 12.415, 11.938], [-6.205, 12.477, 11.994], [-2.441, 6.103, 13.255], [-1.802, 2.077, 13.417], [2.79, 6.431, 13.414], [-2.66, 10.263, 13.454], [-6.514, 10.272, 13.56], [-5.974, 6.165, 13.632], [-0.191, 7.594, 14.427], [-3.641, 15.441, 15.458], [-4.57, 9.887, 15.499], [-3.861, 6.49, 15.498], [-0.173, 2.236, 15.56], [1.99, 8.17, 15.607], [-1.06, 5.489, 15.623], [-5.444, 13.172, 15.642], [-2.908, 3.175, 15.675], [-2.734, 12.102, 15.654], [-1.884, 8.946, 15.719], [-5.626, 7.89, 16.138], [-0.571, 12.788, 16.331], [-6.346, 11.143, 16.358], [1.093, 6.134, 16.417], [0.276, 9.545, 16.474], [-2.137, 7.027, 17.165], [3.752, 8.721, 17.144], [-3.708, 13.714, 17.162], [-1.251, 3.717, 17.267], [-2.955, 10.4, 17.333], [-6.943, 7.459, 18.231], [0.521, 2.422, 18.33], [-4.269, 6.412, 18.334], [-5.103, 9.763, 18.379], [-0.321, 5.802, 18.392], [-1.953, 12.462, 18.393], [1.543, 8.085, 18.425], [-1.153, 9.081, 18.446], [2.387, 4.75, 18.453], [0.715, 11.41, 18.46], [-4.166, 11.765, 19.356], [3.332, 6.779, 19.289], [-1.677, 1.774, 19.342], [-2.523, 5.125, 19.352], [-3.37, 8.42, 19.349], [-5.856, 5.946, 20.151], [-6.67, 9.245, 20.163], [0.8, 4.27, 20.19], [-0.037, 7.588, 20.205], [-0.89, 10.906, 20.201], [-2.655, 12.214, 21.194], [-3.479, 15.54, 21.12], [-0.142, 2.236, 21.143], [-0.983, 5.555, 21.205], [-1.824, 8.871, 21.233], [-5.327, 13.265, 21.3], [2.158, 8.257, 21.246], [-2.832, 3.27, 21.226], [-3.666, 6.607, 21.214], [-4.494, 9.918, 21.285], [-6.249, 11.225, 22.257], [1.198, 6.217, 22.275], [0.365, 9.525, 22.254], [-0.463, 12.888, 22.219], [-5.462, 7.892, 22.237], [-3.818, 13.709, 23.118], [3.713, 8.686, 23.065], [-1.265, 3.724, 23.064], [-2.143, 7.047, 23.092], [-2.993, 10.355, 23.132]]}, "structure_relaxed_in_r2scan": {"lattice_angstrom": [[4.156, 8.311, 0.0], [-8.311, 8.311, 0.0], [2.759, -5.247, 41.956]], "species": ["Pt", "Pt", "Pt", "Pt", "Pt", "Pt", "Pt", "Pt", "Pt", "Pt", "Si", "Si", "Si", "Si", "Si", "Si", "Si", "Si", "Si", "Si", "Pt", "Pt", "Pt", "Pt", "Pt", "Pt", "Pt", "Pt", "Pt", "Pt", "Al", "Al", "In", "Al", "Al", "Al", "Al", "Al", "As", "As", "As", "As", "As", "As", "In", "In", "In", "In", "In", "In", "As", "As", "As", "As", "As", "As", "Al", "Al", "Al", "Al", "Al", "Al", "As", "As", "As", "As", "As", "As", "In", "In", "In", "In", "In", "In", "As", "As", "As", "As", "As", "As", "Al", "Al", "Al", "Al", "Al", "Al", "As", "As", "As", "As", "As", "As", "In", "In", "In", "In", "In", "In", "As", "As", "As", "As", "As", "As", "Al", "Al", "Al", "Al", "Al", "Al", "As", "As", "As", "As", "As", "As", "In", "In", "In", "In", "In", "In", "As", "As", "As", "As", "As", "As", "Al", "Al", "Al", "Al", "Al", "Al", "As", "As", "As", "As", "As", "As", "In", "In", "In", "In", "In", "In", "As", "Pt", "Pt", "Pt", "Pt", "Pt", "Pt", "Pt", "Pt", "Pt", "Pt", "Si", "Si", "Si", "Si", "Si", "Si", "Si", "Si", "Si", "Si", "Pt", "Pt", "Pt", "Pt", "Pt", "Pt", "Pt", "Pt", "Pt", "Pt", "Si", "Si", "Si", "Si", "Si", "Si", "Si", "Si", "Si", "Si", "Pt", "Pt", "Pt", "Pt", "Pt", "Pt", "Pt", "Pt", "Pt", "Pt", "Si", "Si", "Si", "Si", "Si", "Si", "Si", "Si", "Si", "Si"], "cartesian_positions_angstrom": [[-6.259, 8.302, -18.044], [-0.677, 1.017, -18.026], [-2.29, 7.634, -18.03], [1.187, 3.32, -17.943], [-1.266, 13.262, -17.933], [-3.174, 11.006, -17.922], [-1.461, 4.326, -17.896], [-3.984, 14.327, -17.88], [-0.48, 9.978, -17.77], [0.376, 6.592, -17.815], [-5.345, 10.355, -16.888], [-4.445, 7.02, -16.943], [-3.592, 3.714, -16.808], [2.178, 5.337, -16.799], [1.258, 8.659, -16.82], [-7.716, 7.847, -16.07], [-0.26, 2.966, -15.923], [-2.651, 12.722, -15.822], [-1.064, 6.318, -15.762], [-1.71, 9.677, -15.616], [-5.54, 8.467, -15.336], [2.975, 9.171, -15.291], [-4.672, 5.255, -15.222], [-2.854, 7.663, -15.259], [-6.37, 11.862, -15.148], [-3.73, 10.713, -15.108], [-4.46, 14.133, -15.033], [1.101, 6.836, -14.987], [0.358, 10.384, -14.894], [-1.966, 4.274, -14.981], [-6.41, 6.497, -13.966], [0.28, 4.816, -13.683], [-7.393, 9.767, -13.694], [0.109, 8.481, -13.341], [2.972, 7.523, -13.424], [-4.051, 8.905, -13.308], [-4.265, 12.329, -13.26], [-0.112, 12.176, -13.234], [-1.982, 4.216, -12.164], [-2.012, 8.34, -12.016], [-6.048, 8.274, -11.871], [-2.155, 12.445, -11.809], [1.999, 4.18, -11.802], [1.812, 8.247, -11.486], [-2.081, 6.252, -10.417], [-1.963, 2.223, -10.332], [-2.052, 10.338, -10.239], [-6.249, 10.414, -10.16], [-2.066, 14.471, -10.144], [2.005, 6.113, -10.015], [0.07, 10.427, -8.685], [-4.083, 6.234, -8.656], [-4.126, 10.374, -8.615], [-0.01, 2.092, -8.579], [-4.146, 14.544, -8.558], [-0.142, 6.215, -8.573], [0.007, 12.465, -7.288], [-4.142, 8.302, -7.267], [-4.138, 12.451, -7.238], [-0.008, 0.005, -7.232], [-0.031, 4.164, -7.221], [0.0, 8.342, -7.296], [-2.058, 12.466, -5.907], [-6.222, 8.309, -5.91], [-6.235, 12.469, -5.908], [2.062, 8.309, -5.91], [-2.102, 4.146, -5.887], [-2.068, 8.324, -5.913], [-2.078, 10.389, -4.298], [-6.233, 6.233, -4.298], [-6.233, 10.389, -4.298], [2.078, 6.233, -4.298], [2.078, 10.389, -4.298], [-2.078, 6.233, -4.298], [0.0, 10.389, -2.695], [-4.156, 6.233, -2.695], [-4.156, 10.389, -2.695], [-4.156, 14.545, -2.695], [0.0, 2.078, -2.695], [0.0, 6.233, -2.695], [0.0, 12.467, -1.348], [-4.156, 8.311, -1.348], [-4.156, 12.467, -1.348], [0.0, 0.0, -1.348], [0.0, 4.156, -1.348], [0.0, 8.311, -1.348], [-2.078, 12.467, 0.0], [-6.233, 8.311, 0.0], [-6.233, 12.467, 0.0], [2.078, 8.311, 0.0], [-2.078, 4.156, 0.0], [-2.078, 8.311, 0.0], [-2.078, 10.389, 1.603], [-6.233, 6.233, 1.603], [-6.233, 10.389, 1.603], [2.078, 6.233, 1.603], [2.078, 10.389, 1.603], [-2.078, 6.233, 1.603], [0.0, 10.389, 3.206], [-4.156, 6.233, 3.206], [-4.156, 10.389, 3.206], [-4.156, 14.545, 3.206], [0.0, 2.078, 3.206], [0.0, 6.233, 3.206], [0.0, 12.467, 4.554], [-4.156, 8.311, 4.554], [-4.156, 12.467, 4.554], [0.0, 0.0, 4.554], [0.0, 4.156, 4.554], [0.0, 8.311, 4.554], [-2.079, 12.444, 5.89], [-6.232, 8.309, 5.906], [-6.233, 12.49, 5.888], [2.083, 8.329, 5.913], [-2.078, 4.152, 5.913], [-2.084, 8.286, 5.911], [-6.212, 10.416, 7.483], [-2.098, 14.517, 7.488], [-2.095, 10.368, 7.504], [2.086, 6.246, 7.511], [-2.105, 6.214, 7.544], [-2.048, 2.09, 7.545], [-0.016, 10.342, 9.1], [-4.213, 6.177, 9.121], [0.007, 6.254, 9.115], [0.064, 2.134, 9.121], [-4.154, 14.517, 9.116], [-4.163, 10.428, 9.116], [-8.242, 8.324, 10.394], [-4.23, 8.31, 10.394], [-0.062, 12.381, 10.47], [-0.023, 8.299, 10.499], [0.093, 4.221, 10.502], [-4.163, 12.475, 10.553], [-2.077, 4.077, 11.691], [2.17, 8.364, 11.736], [-2.19, 8.27, 11.74], [-6.241, 8.263, 11.835], [-2.088, 12.415, 11.966], [-6.196, 12.502, 11.995], [-2.5, 6.095, 13.265], [-1.781, 2.094, 13.413], [2.755, 6.437, 13.434], [-2.691, 10.247, 13.448], [-6.505, 10.284, 13.546], [-5.939, 6.232, 13.595], [-0.176, 7.581, 14.371], [-3.625, 15.42, 15.448], [-4.564, 9.887, 15.495], [-3.881, 6.471, 15.541], [-0.156, 2.235, 15.553], [1.973, 8.09, 15.689], [-1.09, 5.504, 15.603], [-5.441, 13.134, 15.638], [-2.938, 3.152, 15.672], [-2.689, 12.081, 15.704], [-1.846, 8.941, 15.714], [-5.627, 7.897, 16.119], [-0.535, 12.784, 16.44], [-6.333, 11.114, 16.363], [1.078, 6.059, 16.399], [0.294, 9.516, 16.473], [-2.126, 7.022, 17.186], [3.758, 8.721, 17.13], [-3.716, 13.708, 17.168], [-1.264, 3.728, 17.24], [-2.945, 10.364, 17.328], [-6.949, 7.456, 18.207], [0.498, 2.414, 18.299], [-4.253, 6.41, 18.338], [-5.089, 9.777, 18.36], [-0.322, 5.794, 18.382], [-1.974, 12.453, 18.411], [1.565, 8.111, 18.454], [-1.163, 9.076, 18.443], [2.397, 4.777, 18.435], [0.715, 11.433, 18.451], [-4.184, 11.773, 19.362], [3.33, 6.793, 19.296], [-1.688, 1.793, 19.343], [-2.517, 5.134, 19.355], [-3.378, 8.427, 19.355], [-5.861, 5.951, 20.134], [-6.674, 9.252, 20.131], [0.792, 4.282, 20.17], [-0.048, 7.587, 20.184], [-0.895, 10.909, 20.195], [-2.657, 12.219, 21.18], [-3.467, 15.553, 21.1], [-0.128, 2.24, 21.103], [-0.992, 5.55, 21.192], [-1.831, 8.868, 21.221], [-5.33, 13.276, 21.277], [2.156, 8.257, 21.235], [-2.832, 3.261, 21.197], [-3.675, 6.621, 21.184], [-4.497, 9.938, 21.241], [-6.238, 11.241, 22.251], [1.2, 6.221, 22.272], [0.369, 9.517, 22.251], [-0.457, 12.894, 22.2], [-5.466, 7.899, 22.229], [-3.828, 13.725, 23.09], [3.73, 8.684, 23.022], [-1.26, 3.724, 23.017], [-2.158, 7.046, 23.064], [-2.987, 10.355, 23.082]]}}, {"contact_face": "(001)", "contact_strains_percent": [4.7, -2.4], "area_angstrom2": 103.6, "formula": "Al26As42In26Pt60Si50", "electron_barrier_eV": 0.54, "hole_barrier_eV": 0.82, "interface_energy_J_per_m2": 0.75, "rough_electron_barriers_at_the_semiconductors_upper_and_lower_faces_from_the_field_in_its_middle_eV": [0.48, 0.59], "k_mesh": [4, 2, 1], "largest_force_eV_per_angstrom": 0.111, "relaxation_settled": true, "thickest_mixed_layer_angstrom": 0.0, "contact_atoms": 110, "contact_atoms_over_3.6_angstrom_from_the_semiconductors": 76, "structure_from_the_learned_potential": {"lattice_angstrom": [[4.156, 4.156, 0.0], [-12.467, 12.467, 0.0], [-6.038, 2.351, 39.329]], "species": ["Pt", "Pt", "Pt", "Pt", "Pt", "Si", "Si", "Si", "Si", "Si", "Si", "Si", "Si", "Si", "Si", "Pt", "Pt", "Pt", "Pt", "Pt", "Pt", "Pt", "Pt", "Pt", "Pt", "Al", "In", "In", "In", "In", "In", "In", "In", "As", "As", "As", "As", "As", "As", "Al", "Al", "Al", "Al", "Al", "Al", "As", "As", "As", "As", "As", "As", "In", "In", "In", "In", "In", "In", "As", "As", "As", "As", "As", "As", "Al", "Al", "Al", "Al", "Al", "Al", "As", "As", "As", "As", "As", "As", "In", "In", "In", "In", "In", "In", "As", "As", "As", "As", "As", "As", "Al", "Al", "Al", "Al", "Al", "Al", "As", "As", "As", "As", "As", "As", "In", "In", "In", "In", "In", "In", "As", "As", "As", "As", "As", "As", "Al", "Al", "Al", "Al", "In", "Al", "Al", "Al", "Pt", "Pt", "Pt", "Pt", "Pt", "Pt", "Pt", "Pt", "Pt", "Pt", "Si", "Si", "Si", "Si", "Si", "Si", "Si", "Si", "Si", "Si", "Pt", "Pt", "Pt", "Pt", "Pt", "Pt", "Pt", "Pt", "Pt", "Pt", "Si", "Si", "Si", "Si", "Si", "Si", "Si", "Si", "Si", "Si", "Pt", "Pt", "Pt", "Pt", "Pt", "Pt", "Pt", "Pt", "Pt", "Pt", "Si", "Si", "Si", "Si", "Si", "Si", "Si", "Si", "Si", "Si", "Pt", "Pt", "Pt", "Pt", "Pt", "Pt", "Pt", "Pt", "Pt", "Pt", "Si", "Si", "Si", "Si", "Si", "Si", "Si", "Si", "Si", "Si", "Pt", "Pt", "Pt", "Pt", "Pt"], "cartesian_positions_angstrom": [[3.136, 2.985, -14.929], [-1.982, 7.881, -14.975], [-4.52, 10.402, -14.977], [0.463, 5.493, -14.892], [-6.811, 12.712, -14.953], [-3.557, 3.829, -14.167], [-5.997, 6.377, -14.256], [-8.553, 8.845, -14.204], [-10.928, 11.416, -14.132], [-0.935, 1.462, -14.108], [1.915, 1.826, -13.227], [-5.318, 9.694, -12.854], [-3.305, 6.659, -13.189], [-8.247, 11.558, -13.134], [-0.595, 4.295, -13.07], [-3.027, 9.144, -12.68], [-8.02, 14.027, -12.792], [1.814, 4.3, -12.67], [-0.876, 6.802, -12.561], [-5.884, 11.968, -12.298], [-2.707, 4.565, -12.042], [-5.405, 7.415, -12.204], [-10.246, 12.297, -11.978], [-7.53, 9.398, -12.107], [-0.103, 2.205, -11.972], [-3.578, 11.174, -11.184], [-1.035, 9.107, -10.858], [1.496, 6.309, -10.786], [-6.0, 14.102, -10.584], [3.836, 3.612, -11.064], [-6.362, 10.612, -9.927], [-1.916, 6.013, -9.958], [-10.368, 13.734, -9.746], [-0.194, 2.094, -8.775], [-4.206, 6.196, -8.658], [-4.026, 10.48, -8.74], [-8.488, 10.41, -8.5], [-8.113, 14.569, -8.616], [0.192, 6.188, -8.484], [-4.137, 12.456, -7.243], [-8.356, 12.506, -7.178], [0.045, 8.326, -7.218], [-4.164, 8.35, -7.364], [-0.054, 0.062, -7.297], [0.049, 4.065, -7.26], [-6.234, 12.462, -5.906], [-10.451, 12.494, -5.9], [-2.095, 8.303, -5.951], [-6.202, 8.328, -5.929], [2.088, 4.131, -5.89], [-2.031, 4.156, -5.895], [-6.233, 10.389, -4.298], [-6.233, 14.545, -4.298], [-2.078, 6.233, -4.298], [-6.233, 6.233, -4.298], [2.078, 2.078, -4.298], [2.078, 6.233, -4.298], [-4.156, 10.389, -2.695], [-8.311, 10.389, -2.695], [0.0, 6.233, -2.695], [-4.156, 6.233, -2.695], [-8.311, 14.545, -2.695], [0.0, 2.078, -2.695], [-4.156, 12.467, -1.348], [-8.311, 12.467, -1.348], [0.0, 8.311, -1.348], [-4.156, 8.311, -1.348], [0.0, 0.0, -1.348], [0.0, 4.156, -1.348], [-6.233, 12.467, 0.0], [-10.389, 12.467, 0.0], [-2.078, 8.311, 0.0], [-6.233, 8.311, 0.0], [2.078, 4.156, 0.0], [-2.078, 4.156, 0.0], [-6.233, 10.389, 1.603], [-6.233, 14.545, 1.603], [-2.078, 6.233, 1.603], [-6.233, 6.233, 1.603], [2.078, 2.078, 1.603], [2.078, 6.233, 1.603], [-4.156, 10.389, 3.206], [-8.311, 10.389, 3.206], [0.0, 6.233, 3.206], [-4.156, 6.233, 3.206], [-8.311, 14.545, 3.206], [0.0, 2.078, 3.206], [-4.156, 12.467, 4.554], [-8.311, 12.467, 4.554], [0.0, 8.311, 4.554], [-4.156, 8.311, 4.554], [0.0, 0.0, 4.554], [0.0, 4.156, 4.554], [-6.235, 12.5, 5.903], [-10.367, 12.419, 5.906], [-2.087, 8.33, 5.898], [-6.24, 8.326, 5.915], [2.08, 4.16, 5.924], [-2.09, 4.128, 5.954], [-10.259, 14.509, 7.46], [-2.101, 6.261, 7.48], [-6.196, 10.438, 7.487], [-2.182, 10.397, 7.494], [-10.4, 10.377, 7.556], [1.971, 6.211, 7.591], [0.1, 1.958, 8.951], [-4.236, 6.303, 9.018], [-8.258, 10.238, 9.144], [-8.295, 14.416, 9.262], [-4.15, 10.591, 9.264], [-0.188, 6.145, 9.326], [-4.587, 8.365, 10.227], [0.311, 3.939, 10.338], [-8.132, 12.314, 10.539], [-7.784, 8.393, 10.942], [-2.629, 3.184, 11.063], [-10.14, 10.349, 11.035], [0.109, 0.842, 11.144], [-4.901, 5.686, 11.338], [-8.415, 15.085, 11.881], [-1.096, 7.327, 11.884], [-3.279, 9.715, 11.894], [-5.985, 12.225, 11.922], [1.905, 4.667, 12.096], [-10.1, 12.51, 12.334], [-5.738, 7.927, 12.392], [-0.481, 2.953, 12.647], [-8.007, 10.324, 12.765], [-2.916, 5.283, 12.784], [1.847, 2.375, 12.765], [-3.003, 7.765, 13.194], [-0.276, 5.399, 13.174], [-5.393, 10.278, 13.184], [-7.869, 12.927, 13.248], [-0.243, 8.096, 14.036], [-7.635, 15.647, 14.1], [-5.141, 13.028, 14.116], [-2.66, 10.601, 14.116], [2.386, 5.732, 14.26], [0.972, 1.603, 14.856], [-4.304, 6.657, 14.873], [-6.671, 9.025, 14.899], [-9.242, 11.657, 14.946], [-1.563, 4.092, 14.966], [2.955, 3.801, 15.593], [0.354, 6.283, 15.489], [-2.101, 8.635, 15.481], [-4.598, 11.104, 15.507], [-7.06, 13.65, 15.475], [0.394, 3.544, 16.203], [-2.268, 6.059, 16.197], [-4.748, 8.546, 16.265], [-7.265, 10.991, 16.199], [-9.66, 13.589, 16.268], [0.085, 0.859, 17.157], [-2.434, 3.361, 17.135], [-4.972, 5.804, 17.136], [-7.464, 8.277, 17.132], [-9.941, 10.803, 17.139], [1.533, 4.948, 17.822], [-0.957, 7.376, 17.835], [-3.411, 9.821, 17.831], [-5.931, 12.287, 17.798], [-8.353, 14.825, 17.843], [-0.468, 2.788, 18.485], [-3.01, 5.294, 18.508], [-5.514, 7.754, 18.512], [-8.01, 10.223, 18.492], [-10.464, 12.746, 18.512], [2.117, 2.951, 19.143], [-0.38, 5.452, 19.207], [-2.861, 7.909, 19.223], [-5.364, 10.373, 19.181], [-7.852, 12.853, 19.185], [2.326, 5.687, 20.091], [-0.15, 8.161, 20.102], [-2.651, 10.605, 20.112], [-5.148, 13.073, 20.08], [-7.644, 15.594, 20.12], [0.816, 1.597, 20.768], [-1.63, 4.119, 20.805], [-4.156, 6.624, 20.83], [-6.668, 9.073, 20.789], [-9.168, 11.554, 20.787], [2.814, 3.708, 21.421], [0.399, 6.265, 21.476], [-2.061, 8.703, 21.486], [-4.596, 11.136, 21.459], [-7.074, 13.625, 21.448], [0.284, 3.533, 22.178], [-2.174, 6.094, 22.163], [-4.719, 8.569, 22.189], [-7.233, 11.007, 22.156], [-9.709, 13.519, 22.086], [0.01, 0.719, 23.006], [-2.379, 3.321, 23.118], [-4.933, 5.864, 23.127], [-7.476, 8.287, 23.051], [-9.994, 10.785, 23.081], [1.527, 4.904, 23.782], [-0.892, 7.434, 23.821], [-3.417, 9.846, 23.814], [-5.91, 12.302, 23.775], [-8.498, 14.779, 23.69]]}, "structure_relaxed_in_r2scan": {"lattice_angstrom": [[4.156, 4.156, 0.0], [-12.467, 12.467, 0.0], [-6.046, 2.376, 39.307]], "species": ["Pt", "Pt", "Pt", "Pt", "Pt", "Si", "Si", "Si", "Si", "Si", "Si", "Si", "Si", "Si", "Si", "Pt", "Pt", "Pt", "Pt", "Pt", "Pt", "Pt", "Pt", "Pt", "Pt", "Al", "In", "In", "In", "In", "In", "In", "In", "As", "As", "As", "As", "As", "As", "Al", "Al", "Al", "Al", "Al", "Al", "As", "As", "As", "As", "As", "As", "In", "In", "In", "In", "In", "In", "As", "As", "As", "As", "As", "As", "Al", "Al", "Al", "Al", "Al", "Al", "As", "As", "As", "As", "As", "As", "In", "In", "In", "In", "In", "In", "As", "As", "As", "As", "As", "As", "Al", "Al", "Al", "Al", "Al", "Al", "As", "As", "As", "As", "As", "As", "In", "In", "In", "In", "In", "In", "As", "As", "As", "As", "As", "As", "Al", "Al", "Al", "Al", "In", "Al", "Al", "Al", "Pt", "Pt", "Pt", "Pt", "Pt", "Pt", "Pt", "Pt", "Pt", "Pt", "Si", "Si", "Si", "Si", "Si", "Si", "Si", "Si", "Si", "Si", "Pt", "Pt", "Pt", "Pt", "Pt", "Pt", "Pt", "Pt", "Pt", "Pt", "Si", "Si", "Si", "Si", "Si", "Si", "Si", "Si", "Si", "Si", "Pt", "Pt", "Pt", "Pt", "Pt", "Pt", "Pt", "Pt", "Pt", "Pt", "Si", "Si", "Si", "Si", "Si", "Si", "Si", "Si", "Si", "Si", "Pt", "Pt", "Pt", "Pt", "Pt", "Pt", "Pt", "Pt", "Pt", "Pt", "Si", "Si", "Si", "Si", "Si", "Si", "Si", "Si", "Si", "Si", "Pt", "Pt", "Pt", "Pt", "Pt"], "cartesian_positions_angstrom": [[3.148, 2.984, -14.929], [-1.948, 7.89, -14.96], [-4.513, 10.321, -14.987], [0.485, 5.498, -14.889], [-6.815, 12.742, -14.937], [-3.524, 3.834, -14.186], [-6.026, 6.306, -14.246], [-8.564, 8.83, -14.184], [-10.899, 11.411, -14.122], [-0.95, 1.431, -14.129], [1.94, 1.82, -13.208], [-5.293, 9.71, -12.813], [-3.286, 6.636, -13.211], [-8.207, 11.533, -13.149], [-0.548, 4.356, -13.064], [-3.027, 9.13, -12.624], [-8.012, 14.045, -12.791], [1.855, 4.284, -12.632], [-0.857, 6.813, -12.527], [-5.863, 11.971, -12.282], [-2.672, 4.538, -12.083], [-5.389, 7.389, -12.237], [-10.162, 12.293, -11.972], [-7.495, 9.369, -12.126], [-0.118, 2.246, -12.02], [-3.577, 11.173, -11.183], [-0.975, 9.104, -10.867], [1.514, 6.31, -10.744], [-6.069, 14.101, -10.557], [3.913, 3.632, -11.099], [-6.363, 10.572, -9.93], [-1.931, 5.922, -9.95], [-10.395, 13.738, -9.745], [-0.203, 2.088, -8.724], [-4.221, 6.206, -8.644], [-4.017, 10.481, -8.744], [-8.509, 10.421, -8.512], [-8.149, 14.576, -8.609], [0.173, 6.189, -8.467], [-4.15, 12.464, -7.252], [-8.363, 12.505, -7.181], [0.028, 8.337, -7.214], [-4.176, 8.361, -7.368], [-0.054, 0.055, -7.272], [0.038, 4.062, -7.242], [-6.241, 12.463, -5.901], [-10.449, 12.487, -5.885], [-2.11, 8.304, -5.94], [-6.21, 8.329, -5.922], [2.08, 4.135, -5.874], [-2.044, 4.158, -5.884], [-6.233, 10.389, -4.298], [-6.233, 14.545, -4.298], [-2.078, 6.233, -4.298], [-6.233, 6.233, -4.298], [2.078, 2.078, -4.298], [2.078, 6.233, -4.298], [-4.156, 10.389, -2.695], [-8.311, 10.389, -2.695], [0.0, 6.233, -2.695], [-4.156, 6.233, -2.695], [-8.311, 14.545, -2.695], [0.0, 2.078, -2.695], [-4.156, 12.467, -1.348], [-8.311, 12.467, -1.348], [0.0, 8.311, -1.348], [-4.156, 8.311, -1.348], [0.0, 0.0, -1.348], [0.0, 4.156, -1.348], [-6.233, 12.467, 0.0], [-10.389, 12.467, 0.0], [-2.078, 8.311, 0.0], [-6.233, 8.311, 0.0], [2.078, 4.156, 0.0], [-2.078, 4.156, 0.0], [-6.233, 10.389, 1.603], [-6.233, 14.545, 1.603], [-2.078, 6.233, 1.603], [-6.233, 6.233, 1.603], [2.078, 2.078, 1.603], [2.078, 6.233, 1.603], [-4.156, 10.389, 3.206], [-8.311, 10.389, 3.206], [0.0, 6.233, 3.206], [-4.156, 6.233, 3.206], [-8.311, 14.545, 3.206], [0.0, 2.078, 3.206], [-4.156, 12.467, 4.554], [-8.311, 12.467, 4.554], [0.0, 8.311, 4.554], [-4.156, 8.311, 4.554], [0.0, 0.0, 4.554], [0.0, 4.156, 4.554], [-6.246, 12.515, 5.861], [-10.371, 12.416, 5.894], [-2.082, 8.33, 5.911], [-6.24, 8.339, 5.893], [2.092, 4.096, 5.874], [-2.078, 4.138, 5.94], [-10.239, 14.485, 7.485], [-2.097, 6.255, 7.519], [-6.227, 10.466, 7.445], [-2.174, 10.424, 7.506], [-10.416, 10.364, 7.557], [2.097, 6.146, 7.481], [0.116, 1.89, 8.974], [-4.231, 6.396, 9.05], [-8.277, 10.252, 9.114], [-8.29, 14.411, 9.263], [-4.222, 10.649, 9.154], [0.02, 6.038, 9.106], [-4.525, 8.5, 10.242], [0.304, 3.905, 10.319], [-8.108, 12.299, 10.517], [-7.9, 8.389, 10.828], [-2.843, 3.068, 11.063], [-10.187, 10.323, 11.038], [0.043, 0.8, 11.19], [-4.939, 5.708, 11.31], [-8.491, 15.045, 11.948], [-1.185, 7.501, 12.218], [-3.155, 9.625, 12.113], [-6.027, 12.194, 11.931], [1.855, 4.623, 12.184], [-10.156, 12.474, 12.347], [-5.833, 8.028, 12.301], [-0.579, 3.005, 12.555], [-8.037, 10.306, 12.764], [-2.874, 5.183, 12.728], [1.741, 2.325, 12.78], [-3.491, 7.452, 12.844], [-0.329, 5.441, 13.229], [-5.326, 10.312, 13.228], [-7.922, 12.89, 13.239], [-0.149, 8.174, 14.236], [-7.605, 15.65, 14.103], [-5.15, 13.003, 14.114], [-2.626, 10.688, 14.212], [2.392, 5.736, 14.267], [0.844, 1.743, 14.926], [-4.107, 6.644, 14.995], [-6.665, 9.024, 14.901], [-9.229, 11.604, 14.962], [-1.624, 4.102, 14.999], [3.011, 3.793, 15.558], [0.397, 6.254, 15.564], [-2.015, 8.777, 15.594], [-4.601, 11.137, 15.574], [-7.078, 13.653, 15.447], [0.342, 3.628, 16.266], [-2.167, 6.107, 16.25], [-4.691, 8.581, 16.235], [-7.228, 11.018, 16.192], [-9.704, 13.592, 16.193], [0.033, 0.863, 17.182], [-2.429, 3.37, 17.192], [-4.958, 5.837, 17.233], [-7.45, 8.298, 17.13], [-9.966, 10.801, 17.147], [1.595, 4.918, 17.867], [-0.899, 7.372, 17.897], [-3.429, 9.856, 17.899], [-5.961, 12.338, 17.818], [-8.379, 14.788, 17.834], [-0.483, 2.82, 18.529], [-2.988, 5.314, 18.54], [-5.521, 7.8, 18.505], [-8.005, 10.222, 18.483], [-10.503, 12.755, 18.492], [2.125, 2.918, 19.151], [-0.349, 5.434, 19.226], [-2.84, 7.928, 19.22], [-5.387, 10.412, 19.18], [-7.883, 12.854, 19.174], [2.359, 5.681, 20.138], [-0.097, 8.182, 20.144], [-2.637, 10.644, 20.145], [-5.147, 13.114, 20.088], [-7.634, 15.605, 20.104], [0.796, 1.625, 20.784], [-1.623, 4.156, 20.846], [-4.155, 6.675, 20.84], [-6.657, 9.095, 20.798], [-9.158, 11.569, 20.785], [2.859, 3.683, 21.42], [0.434, 6.261, 21.483], [-2.022, 8.711, 21.47], [-4.606, 11.186, 21.453], [-7.084, 13.649, 21.424], [0.302, 3.559, 22.182], [-2.17, 6.134, 22.158], [-4.705, 8.614, 22.166], [-7.222, 11.038, 22.14], [-9.725, 13.528, 22.083], [0.005, 0.744, 23.03], [-2.391, 3.334, 23.131], [-4.936, 5.882, 23.136], [-7.474, 8.307, 23.054], [-9.984, 10.764, 23.079], [1.548, 4.891, 23.779], [-0.88, 7.443, 23.835], [-3.411, 9.839, 23.771], [-5.939, 12.35, 23.769], [-8.534, 14.735, 23.731]]}}, {"contact_face": "(001)", "contact_strains_percent": [2.9, -0.7], "area_angstrom2": 103.6, "formula": "Al25As42In25Pt50Si39", "electron_barrier_eV": 0.72, "hole_barrier_eV": 0.64, "interface_energy_J_per_m2": 0.69, "rough_electron_barriers_at_the_semiconductors_upper_and_lower_faces_from_the_field_in_its_middle_eV": [0.59, 0.85], "k_mesh": [4, 2, 1], "largest_force_eV_per_angstrom": 0.074, "relaxation_settled": true, "thickest_mixed_layer_angstrom": 0.0, "contact_atoms": 89, "contact_atoms_over_3.6_angstrom_from_the_semiconductors": 54, "structure_from_the_learned_potential": {"lattice_angstrom": [[4.156, 8.311, 0.0], [-8.311, 8.311, 0.0], [0.24, 5.258, 35.87]], "species": ["Pt", "Pt", "Pt", "Pt", "Pt", "Si", "Si", "Si", "Si", "Si", "Si", "Si", "Si", "Si", "Si", "Pt", "Pt", "Pt", "Pt", "Pt", "Pt", "Pt", "Pt", "Pt", "Pt", "In", "Al", "In", "In", "In", "In", "In", "In", "As", "As", "As", "As", "As", "As", "Al", "Al", "Al", "Al", "Al", "Al", "As", "As", "As", "As", "As", "As", "In", "In", "In", "In", "In", "In", "As", "As", "As", "As", "As", "As", "Al", "Al", "Al", "Al", "Al", "Al", "As", "As", "As", "As", "As", "As", "In", "In", "In", "In", "In", "In", "As", "As", "As", "As", "As", "As", "Al", "Al", "Al", "Al", "Al", "Al", "As", "As", "As", "As", "As", "As", "In", "In", "In", "In", "In", "In", "As", "As", "As", "As", "As", "As", "Al", "Al", "Al", "Al", "Al", "Al", "Pt", "Pt", "Pt", "Pt", "Pt", "Pt", "Pt", "Pt", "Pt", "Pt", "Si", "Si", "Si", "Si", "Si", "Si", "Si", "Si", "Si", "Pt", "Pt", "Pt", "Pt", "Pt", "Pt", "Pt", "Pt", "Pt", "Pt", "Si", "Si", "Si", "Si", "Si", "Si", "Si", "Si", "Si", "Si", "Pt", "Pt", "Pt", "Pt", "Pt", "Pt", "Pt", "Pt", "Pt", "Pt", "Si", "Si", "Si", "Si", "Si", "Si", "Si", "Si", "Si", "Si", "Pt", "Pt", "Pt", "Pt", "Pt"], "cartesian_positions_angstrom": [[0.878, 7.861, -14.988], [-2.445, 6.199, -15.023], [-1.597, 12.856, -14.993], [-4.942, 11.201, -14.952], [0.038, 1.202, -15.018], [-1.663, 8.458, -14.272], [1.698, 10.09, -14.336], [0.724, 3.574, -14.276], [-5.084, 6.931, -14.243], [-3.999, 13.376, -14.189], [1.577, 6.262, -13.192], [-0.837, 11.318, -13.204], [-7.673, 8.116, -13.17], [-4.286, 9.643, -13.205], [-1.938, 5.316, -12.816], [-6.68, 10.353, -12.682], [-4.291, 5.377, -12.584], [-0.562, 7.246, -12.395], [-2.882, 12.262, -12.245], [2.194, 8.552, -12.359], [-2.748, 3.063, -12.391], [-2.129, 9.522, -12.176], [0.215, 4.55, -12.17], [-5.544, 7.876, -12.08], [-4.521, 14.55, -12.167], [-0.667, 2.192, -10.975], [0.222, 9.501, -11.122], [-5.412, 12.173, -11.175], [-2.963, 7.225, -10.847], [-2.067, 14.163, -10.372], [1.956, 6.831, -10.075], [-2.221, 10.889, -9.872], [-6.166, 9.396, -9.948], [-4.144, 14.58, -8.631], [0.14, 10.341, -8.725], [-0.268, 6.254, -8.818], [-4.146, 6.262, -8.639], [-4.275, 10.442, -8.407], [0.056, 2.002, -8.503], [0.157, 12.465, -7.344], [-4.188, 8.269, -7.175], [-4.182, 12.566, -7.168], [-0.073, -0.049, -7.182], [0.076, 4.255, -7.356], [-0.075, 8.249, -7.34], [-1.991, 12.472, -5.965], [-6.282, 8.306, -5.871], [-6.25, 12.494, -5.875], [1.983, 8.296, -5.906], [-1.984, 4.15, -5.931], [-2.09, 8.307, -5.896], [-2.078, 10.389, -4.298], [-6.233, 6.233, -4.298], [-6.233, 10.389, -4.298], [2.078, 6.233, -4.298], [2.078, 10.389, -4.298], [-2.078, 6.233, -4.298], [0.0, 10.389, -2.695], [-4.156, 6.233, -2.695], [-4.156, 10.389, -2.695], [-4.156, 14.545, -2.695], [0.0, 2.078, -2.695], [0.0, 6.233, -2.695], [0.0, 12.467, -1.348], [-4.156, 8.311, -1.348], [-4.156, 12.467, -1.348], [0.0, 0.0, -1.348], [0.0, 4.156, -1.348], [0.0, 8.311, -1.348], [-2.078, 12.467, 0.0], [-6.233, 8.311, 0.0], [-6.233, 12.467, 0.0], [2.078, 8.311, 0.0], [-2.078, 4.156, 0.0], [-2.078, 8.311, 0.0], [-2.078, 10.389, 1.603], [-6.233, 6.233, 1.603], [-6.233, 10.389, 1.603], [2.078, 6.233, 1.603], [2.078, 10.389, 1.603], [-2.078, 6.233, 1.603], [0.0, 10.389, 3.206], [-4.156, 6.233, 3.206], [-4.156, 10.389, 3.206], [-4.156, 14.545, 3.206], [0.0, 2.078, 3.206], [0.0, 6.233, 3.206], [0.0, 12.467, 4.554], [-4.156, 8.311, 4.554], [-4.156, 12.467, 4.554], [0.0, 0.0, 4.554], [0.0, 4.156, 4.554], [0.0, 8.311, 4.554], [-2.061, 12.403, 5.841], [-6.236, 8.301, 5.861], [-6.266, 12.463, 5.863], [2.063, 8.49, 5.966], [-2.065, 4.12, 6.019], [-2.056, 8.242, 5.943], [1.945, 6.306, 7.334], [-6.073, 6.178, 7.358], [-6.326, 10.378, 7.449], [-1.937, 10.369, 7.484], [-2.166, 6.202, 7.649], [-2.033, 2.142, 7.852], [-4.156, 14.328, 8.651], [-4.133, 10.036, 8.927], [0.052, 6.497, 9.257], [-4.315, 6.08, 9.255], [-0.14, 10.466, 9.558], [0.297, 2.234, 9.498], [-4.603, 12.289, 9.797], [-4.793, 8.126, 10.637], [0.863, 4.537, 10.65], [-2.382, 3.476, 10.913], [-4.163, 15.082, 10.934], [-0.668, 8.277, 10.979], [-0.545, 12.587, 11.176], [-7.21, 9.022, 11.452], [-1.298, 5.708, 11.525], [-3.932, 10.571, 11.522], [1.708, 7.156, 11.603], [-5.347, 12.988, 12.051], [-6.148, 6.454, 12.182], [-2.794, 8.026, 12.166], [0.877, 9.791, 12.187], [-0.399, 3.011, 12.252], [-2.697, 12.411, 12.521], [3.066, 8.909, 12.61], [-3.522, 5.797, 12.604], [-6.05, 10.692, 12.715], [-0.169, 11.502, 13.436], [-6.76, 8.141, 13.684], [-0.972, 4.845, 13.692], [-3.396, 9.732, 13.699], [2.298, 6.358, 13.734], [-3.702, 13.796, 14.358], [-4.444, 7.2, 14.447], [1.341, 3.855, 14.411], [-1.064, 8.892, 14.421], [-1.925, 2.198, 14.519], [-2.097, 11.499, 14.888], [3.663, 8.121, 14.956], [-3.063, 4.767, 14.895], [-5.445, 9.807, 15.015], [0.301, 6.42, 15.068], [1.02, 8.791, 15.647], [-5.668, 5.52, 15.638], [0.176, 2.183, 15.703], [-2.226, 7.164, 15.587], [-4.806, 12.143, 15.648], [-1.514, 9.823, 16.621], [-4.05, 14.768, 16.642], [-2.394, 3.165, 16.676], [-4.863, 8.116, 16.688], [0.913, 4.781, 16.69], [1.999, 7.344, 17.328], [-0.537, 12.311, 17.305], [-7.146, 9.006, 17.331], [-1.416, 5.636, 17.314], [-3.792, 10.658, 17.277], [0.503, 9.713, 17.969], [-6.19, 6.375, 17.964], [-0.369, 3.047, 18.006], [-2.811, 8.045, 17.93], [-5.355, 13.004, 17.944], [-0.233, 7.362, 18.56], [-2.721, 12.359, 18.581], [3.119, 9.039, 18.636], [-3.565, 5.695, 18.602], [-6.004, 10.686, 18.613], [-0.148, 11.318, 19.646], [-6.8, 8.02, 19.651], [-0.974, 4.71, 19.634], [-3.424, 9.672, 19.615], [2.36, 6.351, 19.619], [-1.136, 8.815, 20.26], [-3.686, 13.835, 20.273], [-1.975, 2.224, 20.38], [-4.501, 7.179, 20.295], [1.314, 3.851, 20.307]]}, "structure_relaxed_in_r2scan": {"lattice_angstrom": [[4.156, 8.311, 0.0], [-8.311, 8.311, 0.0], [0.218, 5.268, 35.844]], "species": ["Pt", "Pt", "Pt", "Pt", "Pt", "Si", "Si", "Si", "Si", "Si", "Si", "Si", "Si", "Si", "Si", "Pt", "Pt", "Pt", "Pt", "Pt", "Pt", "Pt", "Pt", "Pt", "Pt", "In", "Al", "In", "In", "In", "In", "In", "In", "As", "As", "As", "As", "As", "As", "Al", "Al", "Al", "Al", "Al", "Al", "As", "As", "As", "As", "As", "As", "In", "In", "In", "In", "In", "In", "As", "As", "As", "As", "As", "As", "Al", "Al", "Al", "Al", "Al", "Al", "As", "As", "As", "As", "As", "As", "In", "In", "In", "In", "In", "In", "As", "As", "As", "As", "As", "As", "Al", "Al", "Al", "Al", "Al", "Al", "As", "As", "As", "As", "As", "As", "In", "In", "In", "In", "In", "In", "As", "As", "As", "As", "As", "As", "Al", "Al", "Al", "Al", "Al", "Al", "Pt", "Pt", "Pt", "Pt", "Pt", "Pt", "Pt", "Pt", "Pt", "Pt", "Si", "Si", "Si", "Si", "Si", "Si", "Si", "Si", "Si", "Pt", "Pt", "Pt", "Pt", "Pt", "Pt", "Pt", "Pt", "Pt", "Pt", "Si", "Si", "Si", "Si", "Si", "Si", "Si", "Si", "Si", "Si", "Pt", "Pt", "Pt", "Pt", "Pt", "Pt", "Pt", "Pt", "Pt", "Pt", "Si", "Si", "Si", "Si", "Si", "Si", "Si", "Si", "Si", "Si", "Pt", "Pt", "Pt", "Pt", "Pt"], "cartesian_positions_angstrom": [[0.939, 7.856, -14.989], [-2.376, 6.174, -14.98], [-1.595, 12.836, -14.982], [-4.905, 11.178, -14.962], [0.099, 1.166, -14.989], [-1.732, 8.52, -14.283], [1.639, 10.142, -14.285], [0.755, 3.565, -14.27], [-5.068, 6.933, -14.243], [-4.02, 13.415, -14.185], [1.544, 6.233, -13.192], [-0.873, 11.296, -13.164], [-7.593, 8.05, -13.164], [-4.29, 9.646, -13.23], [-1.982, 5.288, -12.712], [-6.672, 10.348, -12.662], [-4.318, 5.375, -12.596], [-0.608, 7.221, -12.557], [-2.853, 12.342, -12.245], [2.111, 8.554, -12.387], [-2.813, 3.05, -12.305], [-2.198, 9.501, -12.167], [0.193, 4.502, -12.195], [-5.473, 7.902, -12.078], [-4.601, 14.569, -12.169], [-0.667, 2.132, -11.013], [0.138, 9.399, -11.141], [-5.369, 12.15, -11.172], [-2.941, 7.209, -10.805], [-2.062, 14.23, -10.32], [1.967, 6.773, -10.044], [-2.212, 10.887, -9.886], [-6.164, 9.366, -9.928], [-4.141, 14.581, -8.583], [0.146, 10.344, -8.749], [-0.271, 6.26, -8.799], [-4.139, 6.247, -8.611], [-4.265, 10.449, -8.407], [0.045, 2.019, -8.525], [0.166, 12.446, -7.338], [-4.184, 8.262, -7.168], [-4.183, 12.558, -7.149], [-0.07, -0.023, -7.18], [0.075, 4.264, -7.352], [-0.067, 8.256, -7.34], [-1.983, 12.467, -5.958], [-6.28, 8.311, -5.866], [-6.254, 12.488, -5.864], [1.988, 8.305, -5.898], [-1.981, 4.146, -5.92], [-2.084, 8.312, -5.89], [-2.078, 10.389, -4.298], [-6.233, 6.233, -4.298], [-6.233, 10.389, -4.298], [2.078, 6.233, -4.298], [2.078, 10.389, -4.298], [-2.078, 6.233, -4.298], [0.0, 10.389, -2.695], [-4.156, 6.233, -2.695], [-4.156, 10.389, -2.695], [-4.156, 14.545, -2.695], [0.0, 2.078, -2.695], [0.0, 6.233, -2.695], [0.0, 12.467, -1.348], [-4.156, 8.311, -1.348], [-4.156, 12.467, -1.348], [0.0, 0.0, -1.348], [0.0, 4.156, -1.348], [0.0, 8.311, -1.348], [-2.078, 12.467, 0.0], [-6.233, 8.311, 0.0], [-6.233, 12.467, 0.0], [2.078, 8.311, 0.0], [-2.078, 4.156, 0.0], [-2.078, 8.311, 0.0], [-2.078, 10.389, 1.603], [-6.233, 6.233, 1.603], [-6.233, 10.389, 1.603], [2.078, 6.233, 1.603], [2.078, 10.389, 1.603], [-2.078, 6.233, 1.603], [0.0, 10.389, 3.206], [-4.156, 6.233, 3.206], [-4.156, 10.389, 3.206], [-4.156, 14.545, 3.206], [0.0, 2.078, 3.206], [0.0, 6.233, 3.206], [0.0, 12.467, 4.554], [-4.156, 8.311, 4.554], [-4.156, 12.467, 4.554], [0.0, 0.0, 4.554], [0.0, 4.156, 4.554], [0.0, 8.311, 4.554], [-2.065, 12.415, 5.829], [-6.224, 8.287, 5.837], [-6.261, 12.457, 5.861], [2.06, 8.461, 5.972], [-2.065, 4.118, 6.024], [-2.061, 8.255, 5.935], [1.94, 6.276, 7.365], [-6.049, 6.182, 7.366], [-6.315, 10.352, 7.415], [-1.974, 10.389, 7.473], [-2.193, 6.218, 7.651], [-2.043, 2.121, 7.849], [-4.137, 14.361, 8.638], [-4.147, 10.059, 8.917], [0.034, 6.469, 9.285], [-4.302, 6.11, 9.273], [-0.174, 10.488, 9.453], [0.278, 2.189, 9.364], [-4.54, 12.319, 9.792], [-4.776, 8.163, 10.616], [0.811, 4.426, 10.557], [-2.46, 3.297, 11.13], [-4.207, 15.13, 10.912], [-0.665, 8.361, 10.828], [-0.543, 12.622, 11.166], [-7.254, 9.069, 11.451], [-1.342, 5.683, 11.517], [-3.925, 10.583, 11.539], [1.693, 7.183, 11.594], [-5.389, 13.007, 12.015], [-6.184, 6.511, 12.134], [-2.753, 8.058, 12.103], [0.759, 9.647, 12.406], [-0.337, 3.085, 12.328], [-2.703, 12.448, 12.455], [3.044, 8.985, 12.582], [-3.534, 5.846, 12.571], [-6.058, 10.722, 12.674], [-0.204, 11.544, 13.413], [-6.76, 8.178, 13.656], [-0.975, 4.901, 13.693], [-3.373, 9.72, 13.692], [2.304, 6.37, 13.694], [-3.674, 13.781, 14.331], [-4.455, 7.193, 14.422], [1.411, 3.865, 14.458], [-1.115, 8.851, 14.474], [-1.877, 2.209, 14.55], [-2.093, 11.493, 14.916], [3.669, 8.105, 14.946], [-3.049, 4.768, 14.923], [-5.42, 9.8, 15.013], [0.324, 6.427, 15.035], [1.021, 8.814, 15.616], [-5.68, 5.522, 15.619], [0.209, 2.196, 15.688], [-2.28, 7.155, 15.598], [-4.776, 12.157, 15.653], [-1.522, 9.819, 16.632], [-4.07, 14.757, 16.61], [-2.399, 3.154, 16.68], [-4.87, 8.111, 16.67], [0.918, 4.801, 16.688], [1.963, 7.369, 17.315], [-0.51, 12.36, 17.303], [-7.147, 9.022, 17.313], [-1.404, 5.679, 17.305], [-3.792, 10.691, 17.302], [0.491, 9.746, 17.974], [-6.209, 6.396, 17.93], [-0.362, 3.081, 17.985], [-2.841, 8.075, 17.939], [-5.348, 13.042, 17.931], [-0.225, 7.367, 18.569], [-2.657, 12.346, 18.601], [3.142, 9.039, 18.605], [-3.534, 5.714, 18.608], [-5.974, 10.686, 18.598], [-0.126, 11.353, 19.654], [-6.793, 8.05, 19.623], [-0.956, 4.725, 19.634], [-3.413, 9.699, 19.651], [2.359, 6.381, 19.597], [-1.124, 8.78, 20.264], [-3.676, 13.824, 20.216], [-1.948, 2.193, 20.335], [-4.513, 7.164, 20.273], [1.345, 3.834, 20.275]]}}], "notes_on_the_results": {"notes": ["the search could add or remove atoms at the chemical potentials given, as if from a reservoir, and the interface energy includes what that gained; had the two crystals been their only source, with pure elements left over or the alloy's proportions shifted, the same cells would give 1.47 J/m², or less if those elements reacted in turn", "along (001) this ordered alloy is a stack of pure planes, and the search tried only three of each face's four endings, so which parent compound's layer meets the contact, and a surplus of up to a plane, may come from that limit or from only a slight preference"]}, "run_times": ["structure search with the learned potential PET-MAD, 6 runs (133 to 207 atoms): 504 to 1,168 s each on 16 vCPUs (AMD EPYC, Intel Xeon).", "r²SCAN relaxation in our DFT code, 2 runs (207 atoms): 231 to 344 s each on 60 vCPUs (Intel Xeon).", "r²SCAN single point in our DFT code (207 atoms): 348 s on 60 vCPUs (AMD EPYC).", "r²SCAN single point in our DFT code, 2 runs (204 to 207 atoms): 120 to 393 s each on 60 vCPUs (AMD EPYC).", "r²SCAN relaxation in our DFT code, 2 runs (181 to 204 atoms): 393 to 530 s each on 16 vCPUs (AMD EPYC).", "r²SCAN single point in our DFT code (181 atoms): 212 s on 16 vCPUs (AMD EPYC)."]}